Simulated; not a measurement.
{"formula": "CeEu3O6", "space_group": "R-3", "property": "band gap", "method": {"name": "HSE06, without phonons or spin–orbit coupling", "program": "dft", "known_error": "In our tests HSE06 and r²SCAN disagreed on which magnets are half-metals, as on Co₂MnSi and Co₂FeSi, and we have no test of one spin's gap against measurement."}, "notes": ["HSE06 exaggerates a metal's splitting of the spins, and can make a half-metal of one that really has no such gap, or no moments.", "The calculation keeps the crystal's symmetry, so it could miss a gap that needs orbitals or charges to order, or atoms to pair.", "The remaining notes are on the crystal's structure and ground state.", "r²SCAN leaves the 4f electron of trivalent Ce at the Fermi level, which can make an insulator a metal. A partly filled 4f shell has several states in r²SCAN, and a calculation can end in one that is up to 0.1 eV per atom above the lowest. r²SCAN can make the volume of a compound of divalent Eu 5% too small. It also binds trivalent Eu too weakly, by about 0.6 eV for each Eu atom beyond its usual error, in our test against measurement.", "r²SCAN can choose the wrong magnetic order in a metal."], "caution": "The crystal's structure or ground state is in some doubt; see the notes after the results.", "values": {"band_gap_eV": 0.0, "gap_of_one_spin_eV": 4.48}, "structure": {"cell": {"a": 9.924, "c": 11.652}, "sites": [["Ce", "3a", 0, 0, 0], ["Ce", "3b", 0, 0, 0.5], ["Eu", "18f", 0.0379, 0.2663, 0.2107], ["O", "18f", 0.0265, 0.1842, 0.875], ["O", "18f", 0.029, 0.213, 0.406]], "relaxed_in": "r²SCAN", "starting_structure": "a guess, made by putting other elements into another crystal's structure, and relaxing or resizing it with learned potentials"}, "ground_state": {"method": "r²SCAN", "program": "dft", "energy_above_hull_meV_per_atom": 2, "band_gap_eV": 0.0, "magnetic_order": "ferromagnetic"}, "notes_on_the_results": {"notes": ["It is a half-metal in HSE06: the minority spin has a gap of 4.48 eV, with the Fermi level about 3.6 eV above the gap's lower edge.", "In r²SCAN it is a half-metal too.", "The remaining notes are on the crystal's structure and ground state.", "Its Eu has a moment of about 6 μB, which marks it as trivalent, or nearly so. The real trivalent ion has no moment in its ground state, since its orbital moment, which is left out here, cancels its spin. r²SCAN also puts its one empty majority-spin 4f level at or just above the Fermi level, which closes any real gap or makes it far too narrow.", "r²SCAN puts europium's filled 4f states too high, which often closes a gap, and then makes its magnetic order unreliable. In that functional the crystal's electrons nearly fill whole bands, so the real one may well be a semiconductor."]}, "run_times": {"this_property": ["HSE06 single point with band energies (20 atoms, 54 k-points, bands at 7 k-points, spin-polarised): 39 min on 16 vCPUs (Intel Xeon).", "HSE06 single point with band energies (20 atoms, 54 k-points, bands at 7 k-points, spin-polarised): 18 min on 32 vCPUs (Intel Xeon).", "PBEsol+U single point, 2 runs (20 atoms, 3×3×3 k-mesh, spin-polarised): 48 s to 2.8 min each on 4 vCPUs (AMD EPYC).", "PBEsol+U search for the lowest filling of the orbitals (20 atoms, 3×3×3 k-mesh, spin-polarised, light settings): 14 min on 16 vCPUs (Intel Xeon).", "Together these used 24 vCPU-hours."]}}